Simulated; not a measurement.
{"formula": "KZnPS4", "space_group": "P2_1/m", "property": "spin–orbit splittings at the band edges", "method": {"name": "r²SCAN with spin–orbit coupling", "program": "dft", "known_error": "In our tests on 11 semiconductors with no atom heavier than tellurium, r²SCAN's split-off energies were typically 5% under the measured ones (in Carrier and Wei, arXiv:cond-mat/0403409), while its gaps are usually too narrow, and its spin splittings have had only one test against measurement (Sakano et al., arXiv:1205.3005)."}, "notes": ["The bands, and so the gap, were made self-consistent with spin–orbit coupling, with no atom moved.", "The crystal has an inversion, which with time reversal keeps every level twofold, so no band's spins are split.", "Coordinates of k are in the reciprocal axes of the conventional cell.", "The remaining notes are on the crystal's structure and ground state.", "The gap in r²SCAN+rVV10 is typically 20 to 30% too narrow, by our tests."], "values": {"r²SCAN_gap_without_the_coupling_eV": 2.44, "r²SCAN_gap_with_the_coupling_eV": 2.44, "valence_top_at": "zone-boundary point k = (0, 0, 0.5)", "conduction_bottom_at": "zone-boundary point k = (0.5, 0, 0)", "valence_spin_splitting_meV": 0, "valence_spin_splitting_coefficient_α_eV_Å": 0, "conduction_spin_splitting_meV": 0, "conduction_spin_splitting_coefficient_α_eV_Å": 0}, "structure": {"cell": {"a": 5.845, "b": 7.066, "c": 8.469, "beta": 105.32}, "sites": [["K", "2e", 0.2482, 0.25, 0.0894], ["Zn", "2e", 0.3011, 0.25, 0.6616], ["P", "2e", 0.8159, 0.25, 0.6946], ["S", "2e", 0.5399, 0.25, 0.4861], ["S", "2e", 0.6576, 0.25, 0.8847], ["S", "4f", 0.0372, 0.0212, 0.7141]], "relaxed_in": "r²SCAN+rVV10", "starting_structure": "a calculated one from the Alexandria database"}, "ground_state": {"method": "r²SCAN+rVV10", "program": "dft", "energy_above_hull_meV_per_atom": 68, "magnetic_order": "none"}, "notes_on_the_results": {"notes": ["Without the coupling, neither edge is a threefold level that lies clear of the other bands, so no split-off energy is given."]}, "run_times": {"this_property": ["r²SCAN single point, 2 runs (14 atoms): 10 s (30 k-points) and 27 s (120 k-points) on 4 vCPUs (Intel Xeon).", "r²SCAN single point with band energies (14 atoms, 30 k-points, bands at 76 k-points): 12 s on 16 vCPUs (Intel Xeon).", "r²SCAN single point with band energies (14 atoms, 30 k-points, bands at 31 k-points): 21 s on 4 vCPUs (Intel Xeon).", "r²SCAN+SOC single point with band energies (14 atoms, 30 k-points, with a search for the band edges over many further k-points): 16 s on 16 vCPUs (Intel Xeon).", "Together these used 11 vCPU-minutes."]}}